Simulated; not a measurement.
{"formula": "YTi2TaO8", "space_group": "C2/m", "property": "effective masses", "method": {"name": "r²SCAN without spin–orbit coupling or phonons, as the bare bands' conductivity masses, averaged over each edge's carriers at 300 K", "program": "Our DFT code and BoltzTraP2 26.3.1", "known_error": "In our tests against HSE06 with spin–orbit coupling, r²SCAN's mean masses were 8% off for the electrons of 12 semiconductors and 13% off for the holes of nine, which were mostly too light."}, "notes": ["A carrier's mass is the harmonic mean over directions.", "The distance to the next band is the least at one k-point, among the states within 0.1 eV of the edge.", "Coordinates of k are in the reciprocal axes of the conventional cell.", "The remaining notes are on the crystal's structure and ground state.", "The gap in r²SCAN is typically 20 to 30% too narrow, by our tests."], "structure": {"cell": {"a": 6.847, "b": 6.554, "c": 6.383, "beta": 91.8}, "sites": [["Y", "2a", 0, 0, 0], ["Ti", "4i", 0.4675, 0, 0.7521], ["Ta", "2c", 0, 0, 0.5], ["O", "4i", 0.296, 0, 0.5141], ["O", "4i", 0.3232, 0, 0.9866], ["O", "8j", 0.001, 0.2073, 0.7235]], "relaxed_in": "r²SCAN", "starting_structure": "a calculated one from the Alexandria database"}, "values": {"electron_mass_mₑ": 1.6, "electron_masses_by_direction_mₑ": {"along b": 0.82, "along c": 1.7, "along a": 7.7}, "electron_density_of_states_mass_mₑ": 4.1, "effective_density_of_conduction_states_at_300_K_per_cm3": 2.1e+20, "conduction_bottom_at": "zone-boundary point k = (0.5, 0.5, 0)", "distance_to_the_next_conduction_band_eV": 0.08, "hole_mass_mₑ": 2.2, "hole_masses_by_direction_mₑ": {"along b": 1.9, "at 20° from [101]": 2.3, "at 22° from c": 2.4}, "hole_density_of_states_mass_mₑ": 2.2, "effective_density_of_valence_states_at_300_K_per_cm3": 8e+19, "valence_top_at": "Γ", "distance_to_the_next_valence_band_eV": 0.42}, "ground_state": {"method": "r²SCAN", "program": "our DFT code", "energy_above_hull_meV_per_atom": 98, "magnetic_order": "none"}, "repeats": [{"of": "a calculation of effective masses", "report": ["Carrier masses, on the structure that our DFT code relaxed, by BoltzTraP2 on VASP's bands in r²SCAN without spin–orbit coupling, whose gap is 2.79 eV. They are averaged over the carriers in all of a band edge's valleys at 300 K, with one relaxation time. Below, k is in the reciprocal axes of the conventional cell.", "Electrons, whose edge lies at the zone-boundary point k = (0.5, 0.5, 0): 0.83 mₑ along b, 1.73 along c and 7.53 normal to the bc plane, with a harmonic mean of 1.56. Their density-of-states mass, with all bands and valleys, is 4.10 mₑ. At the edge's own wavevector, the next band lies 0.39 eV higher. Among the states within 0.1 eV of the edge, that vertical distance falls to about 0.08 eV.", "Holes, whose edge lies at Γ: 1.87 mₑ along b, 2.29 at 21° from [101] and 2.39 at 21° from c, with a harmonic mean of 2.16. Their density-of-states mass, with all bands and valleys, is 2.12 mₑ. At the edge's own wavevector, the next band lies 0.45 eV lower. Among the states within 0.1 eV of the edge, that vertical distance falls to about 0.42 eV.", "Each run chooses its own uniform k-mesh, which here has 405 points, so part of any difference from another run may be the mesh's."], "run_times": {"this_calculation": ["BoltzTraP2, band interpolation and Boltzmann transport (12 atoms, 5 bands, 630 irreducible k-points): 11 s on 4 vCPUs (Intel Xeon)."]}}], "run_times": {"this_property": ["Our DFT code, r²SCAN single point with band energies (12 atoms, 64 k-points, bands at 115 k-points): 14 s on 4 vCPUs (AMD EPYC).", "Our DFT code, r²SCAN single point with band energies, 4 runs (12 atoms, 64 k-points): from 8 s (bands at 293 k-points) to 9 s (bands at 320 k-points) on 16 vCPUs (AMD EPYC), summing to 34 s.", "BoltzTraP2, band interpolation and Boltzmann transport (12 atoms, 5 bands, 630 irreducible k-points): 13 s on 4 vCPUs (Intel Xeon).", "Together these used 11 vCPU-minutes."]}}